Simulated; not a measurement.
{"material": "amorphous In₄₅Ga₂₈Ge₂₇ oxide", "nominal_atomic_percent": {"Ga": 10.63, "Ge": 10.25, "In": 17.08, "O": 62.05}, "how_its_cells_were_made": "The learned potential PET-MAD-S 1.6 cooled 6 melts of about 101 atoms (starting temperature 3500 to 3900 K) at 77 to 85 K/ps, with its pressure corrected to DFT's, to 45% of their starting temperature, and then to 300 K in a few ps. VASP, in r²SCAN+rVV10 without spin, then relaxed each glass's atoms and volume at 0 K. Springs kept the hot anions from pairing. So fast a quench leaves more disorder than a real glass has, and the composition may really crystallise or unmix.", "cell": "Number 2 of 6. One cell's values scatter about the glass's.", "atoms_in_the_cell": {"Ga": 11, "Ge": 10, "In": 17, "O": 62}, "structure": {"method": "A learned potential's quench, last relaxed in r²SCAN+rVV10 by our DFT code.", "cubic_cell_side_angstrom": 10.969, "positions_angstrom": {"Ga": [[7.1, 1.93, 1.59], [1.55, 7.53, 3.82], [9.22, 8.21, 9.38], [7.79, 5.46, 9.11], [4.58, 3.7, 8.35], [2.57, 9.04, 9.74], [6.04, 10.13, 9.86], [9.19, 7.79, 3.4], [5.29, 0.11, 4.47], [3.54, 6.52, 9.72], [8.49, 6.09, 0.96]], "Ge": [[3.26, 0.84, 9.29], [6.95, 10.09, 2.13], [0.29, 1.29, 5.68], [6.78, 3.96, 6.45], [9.9, 3.32, 2.31], [4.89, 8.08, 4.07], [9.2, 0.02, 10.79], [6.82, 10.66, 7.32], [0.86, 3.91, 7.36], [3.89, 2.02, 2.5]], "In": [[2.55, 3.72, 10.87], [3.55, 5.79, 6.17], [1.26, 0.47, 1.01], [0.72, 6.97, 0.76], [10.14, 9.46, 6.13], [2.59, 9.47, 6.22], [1.53, 3.89, 4.04], [7.93, 2.46, 8.99], [7.39, 7.75, 6.52], [4.04, 8.93, 1.28], [10.54, 3.56, 10.44], [6.73, 5.37, 3.88], [5.74, 4.23, 0.36], [8.02, 1.74, 4.78], [0.89, 7.15, 7.57], [3.5, 2.02, 5.92], [3.76, 5.73, 2.43]], "O": [[10.53, 8.58, 8.15], [7.94, 2.67, 6.87], [2.85, 0.66, 2.29], [7.87, 0.35, 0.97], [8.33, 9.72, 9.92], [8.2, 6.34, 2.76], [10.89, 2.52, 6.88], [7.08, 5.84, 10.79], [5.56, 4.67, 2.36], [5.18, 9.78, 3.11], [5.88, 9.38, 8.11], [9.78, 0.65, 4.98], [6.83, 0.59, 3.22], [0.84, 10.77, 6.4], [0.98, 4.89, 0.51], [10.91, 7.52, 2.79], [0.13, 5.41, 6.94], [2.5, 10.36, 8.49], [0.02, 2.34, 1.3], [6.04, 9.53, 0.68], [0.86, 8.23, 5.5], [3.78, 5.39, 8.29], [8.27, 9.75, 6.98], [9.15, 4.25, 9.09], [4.42, 3.18, 10.08], [2.13, 1.61, 10.43], [1.72, 7.3, 9.7], [9.59, 1.49, 9.89], [2.3, 5.79, 4.22], [2.31, 3.93, 6.23], [3.17, 8.49, 4.34], [5.25, 2.11, 1.44], [3.91, 10.94, 5.76], [9.04, 7.92, 5.2], [3.84, 5.47, 0.24], [5.99, 8.67, 5.29], [8.06, 7.12, 8.41], [5.08, 7.43, 2.41], [7.17, 5.67, 6.04], [8.27, 9.11, 2.57], [7.32, 2.92, 0.03], [4.19, 8.18, 10.13], [4.48, 0.08, 10.23], [6.49, 0.6, 5.85], [9.7, 7.15, 10.91], [2.9, 3.54, 2.36], [4.94, 3.71, 6.48], [10.51, 3.88, 3.82], [4.57, 1.9, 4.12], [2.4, 7.32, 1.99], [8.43, 2.52, 2.77], [9.41, 4.49, 1.1], [2.23, 9.59, 0.48], [1.22, 3.76, 9.05], [4.88, 6.28, 4.65], [10.59, 10.31, 0.57], [1.63, 1.87, 4.7], [3.58, 1.99, 7.99], [6.91, 3.5, 4.71], [6.79, 0.71, 8.77], [6.51, 4.26, 8.38], [2.91, 7.59, 7.16]]}}, "density": {"method": "The volume that VASP's r²SCAN+rVV10 gave after the learned potential's quench.", "known_error": "It was 4% from the measured density (root mean square) in 45 oxide glasses and dense films.", "g_per_cm3": 5.58}, "thermal_conductivity": {"method": "Calculated by the harmonic theory of Allen and Feldman, in r²SCAN+rVV10 without spin, by our plane-wave PAW DFT code. That relaxed the cell's atoms again at its volume, to 0.003 eV/Å, and found its force constants by perturbation theory, at 500 eV and Γ. They were interpolated to 4×4×4 wavevectors, with the long-ranged forces of the Born charges. A mode's diffusivity sums its couplings to the others by the heat flux, and we gave that sum's delta function a Gaussian's standard deviation of 1 meV, which is four spacings of the lower half of the modes. The modes have Bose–Einstein statistics, and the structure is frozen at every temperature. Anharmonicity, the long free paths of sound waves, any electrons' heat and a film's interfaces are left out.", "known_error": "It usually reads low, and it failed its check on films. For about 55 bulk oxide glasses at room temperature, it gave a median 0.8 of the measured value, and 0.65 to 1.1 for eight in ten. About a quarter of those were measured as diffusivities, which we multiplied by our own heat capacities. For 19 oxide and nitride films the median was 0.8 too, but that range was 0.5 to 1.6, and it predicted the changes between one laboratory's films no better than assuming none. In–Zn and In–Ga–Zn oxides read 0.45 to 0.75, and no oxide of Hf or Zr could be checked. Other temperatures are nearly unchecked, and the cold values can be much lower still, as Si₃N₄'s was at 100 K.", "at_300_k_w_per_m_k": 0.706, "along_x_y_and_z_at_300_k_w_per_m_k": [0.656, 0.697, 0.765], "by_temperature_w_per_m_k": {"100 K": 0.409, "150 K": 0.532, "200 K": 0.613, "250 K": 0.668, "300 K": 0.706, "400 K": 0.754, "500 K": 0.78, "600 K": 0.796}}, "dielectric_response": {"method": "Perturbation theory in r²SCAN+rVV10 by our DFT code, on a shifted 2×2×2 mesh, with the ions' part from the harmonic modes at Γ. One soft mode can dominate that part in a cell.", "known_error": "These weren't themselves checked against measurements. In 356 oxide cells both constants were a median 2% above those of a method in VASP, whose static constant erred by about 25% against measured oxides. That one was 1.6 to 1.8 times too high for five of nine films with much La or Zr, and only 0.4 to 0.6 of the four highest measured constants, those of Nb₂O₅, SrTa₂O₆, LaLuO₃ and a bismuth borate.", "electronic_dielectric_constant": 3.72, "static_dielectric_constant": 11.0, "mean_born_charges_e": {"Ga": 2.96, "Ge": 3.37, "In": 3.26, "O": -1.96}}, "run_times": ["r²SCAN+rVV10 relaxation, perturbation theory with a field and Allen–Feldman sums in our DFT code (100 atoms): 619 s on 16 vCPUs (AMD EPYC)."]}